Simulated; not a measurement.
{"formula": "Tb3InN", "space_group": "Pm-3m", "property": "phonon spectrum", "method": {"name": "harmonic phonons by finite displacements in r²SCAN", "program": "Our DFT code for the forces and phonopy 4.13 for the interpolation, with our own scripts for the force constants and sums", "known_error": "In our tests on crystals that r²SCAN makes metals without moments, the entropy at 298 K was typically 2% from the measured one and at worst 13% too low (13 crystals), the highest optical frequency at Γ, without any longitudinal shift, typically 4% and at worst 14% (14), and the zone's boundary wasn't tested."}, "notes": ["The force constants are from frozen waves at 6 distinct wavevectors, on a superlattice that is at least 16 Å across.", "The electrons are smeared by 0.15 eV, which weakens any anomaly that comes from the Fermi surface.", "The sums over the modes are given whether or not the crystal survives to each temperature, and leave out anharmonicity, thermal expansion and the electrons' part.", "The sums also lack the part of the 4f electrons that are held in the core.", "The k-points can move a metal's low modes far: in our tests a denser mesh raised one by half in one metal, and made a large imaginary one real in another.", "An instability that the Fermi surface causes between the calculated wavevectors could be missed, as could a weak one to a uniform strain.", "The Debye temperature is that of a Debye spectrum with the same mean frequency, and can lie far from the usual one, which rests on the sound waves.", "The dispersion's lines are in the reciprocal axes of the conventional cell, and run from Γ up to the wave that doubles the primitive cell. A point with * is interpolated, which is least sure for the lowest branches, and can make a real mode imaginary.", "Our tests of these vibrations against measurement had no crystal with a partly filled 4f shell in the core.", "The remaining notes are on the crystal's structure and ground state.", "Tb is calculated as trivalent, with its 4f electrons held in the core, so their moment and levels are left out. Its PAW file is pslibrary's, regenerated with an added f projector that was set by agreement with VASP."], "values": {"has_imaginary_modes": false, "highest_frequency_cm-1": 455, "optical_frequencies_at_gamma_cm-1": [105, 105, 105, 106, 106, 106, 154, 154, 154, 399, 399, 399], "frequencies_at_zone_boundary_cm-1": {"M": [47, 84, 84, 93, 93, 105, 113, 116, 117, 117, 122, 172, 362, 435, 435], "R": [50, 50, 50, 99, 99, 99, 122, 122, 132, 132, 132, 199, 424, 424, 424], "X": [75, 75, 84, 84, 84, 101, 109, 115, 115, 142, 142, 145, 373, 373, 455]}, "dispersion_cm-1": {"(ζ, 0, 0)": {"ζ = 0": [0, 0, 0, 105, 105, 105, 106, 106, 106, 154, 154, 154, 399, 399, 399], "ζ = 1/8*": [23, 23, 38, 103, 104, 104, 107, 107, 107, 153, 153, 153, 394, 394, 406], "ζ = 1/4*": [45, 45, 68, 96, 99, 99, 110, 110, 111, 149, 149, 150, 384, 384, 424], "ζ = 3/8*": [63, 63, 88, 90, 92, 92, 113, 113, 113, 144, 144, 147, 375, 375, 445], "ζ = 1/2": [75, 75, 84, 84, 84, 101, 109, 115, 115, 142, 142, 145, 373, 373, 455]}, "(ζ, ζ, 0)": {"ζ = 0": [0, 0, 0, 105, 105, 105, 106, 106, 106, 154, 154, 154, 399, 399, 399], "ζ = 1/8*": [32, 33, 53, 101, 102, 105, 106, 107, 110, 149, 151, 155, 390, 400, 402], "ζ = 1/4": [54, 61, 86, 87, 96, 100, 107, 111, 117, 136, 142, 159, 374, 410, 413], "ζ = 3/8*": [54, 80, 82, 86, 95, 107, 111, 114, 117, 124, 130, 167, 365, 426, 428], "ζ = 1/2": [47, 84, 84, 93, 93, 105, 113, 116, 117, 117, 122, 172, 362, 435, 435]}, "(ζ, ζ, ζ)": {"ζ = 0": [0, 0, 0, 105, 105, 105, 106, 106, 106, 154, 154, 154, 399, 399, 399], "ζ = 1/8*": [39, 39, 63, 99, 101, 101, 109, 109, 109, 147, 147, 157, 396, 396, 398], "ζ = 1/4*": [62, 62, 80, 93, 93, 106, 110, 117, 117, 134, 134, 168, 402, 402, 405], "ζ = 3/8*": [57, 57, 60, 96, 96, 103, 122, 122, 126, 129, 129, 188, 417, 417, 418], "ζ = 1/2": [50, 50, 50, 99, 99, 99, 122, 122, 132, 132, 132, 199, 424, 424, 424]}}, "density_of_states": {"bin_width_cm-1": 25, "percent_of_modes": [0, 2, 12, 20, 27, 12, 6, 1, 0, 0, 0, 0, 0, 0, 2, 7, 6, 5, 0]}, "mean_frequency_cm-1": 165, "mean_frequency_by_element_cm-1": {"Tb": 107, "In": 104, "N": 401}, "debye_temperature_of_the_mean_frequency_K": 317, "widest_gap_cm-1": 163, "branch_groups": [{"branches": 12, "range_cm-1": [0, 199], "kinetic_energy_percent": {"Tb": 75, "In": 25}}, {"branches": 3, "range_cm-1": [362, 455], "kinetic_energy_percent": {"N": 99}}], "zero_point_energy_meV_per_atom": 30.8, "vibrational_free_energy_meV_per_atom": {"50 K": 30, "100 K": 25, "200 K": 2, "298 K": -31, "600 K": -176, "1000 K": -427}, "vibrational_entropy_J_per_K_mol_atoms": {"50 K": 5.1, "100 K": 14.6, "200 K": 28.0, "298 K": 37.0, "600 K": 53.7, "1000 K": 66.3}, "isochoric_heat_capacity_J_per_K_mol_atoms": {"50 K": 10.0, "100 K": 16.9, "200 K": 21.5, "298 K": 23.2, "600 K": 24.5, "1000 K": 24.8}, "isochoric_specific_heat_at_298_K_J_per_g_K": 0.191, "mean_on_site_force_constant_N_per_m": {"Tb": 122, "In": 75, "N": 134}, "rms_displacement_along_one_axis_at_298_K_Å": {"Tb": 0.078, "In": 0.083, "N": 0.073}, "rms_displacement_along_one_axis_at_0_K_Å": {"Tb": 0.034, "In": 0.038, "N": 0.056}}, "structure": {"cell": {"a": 4.825}, "sites": [["Tb", "3c", 0, 0.5, 0.5], ["In", "1a", 0, 0, 0], ["N", "1b", 0.5, 0.5, 0.5]], "relaxed_in": "r²SCAN", "starting_structure": "a measured one from the Crystallography Open Database"}, "ground_state": {"method": "r²SCAN", "program": "our DFT code", "energy_above_hull_meV_per_atom": 0, "magnetic_order_without_4f_moments": "none"}, "repeats": [{"of": "harmonic phonons", "report": ["VASP repeated the harmonic phonons with r²SCAN, on our DFT code's structure, at all its wavevectors.", "Stability of the harmonic phonons in r²SCAN: no mode is imaginary at the wavevectors that were calculated, and the interpolation finds none between them, though it can miss a weak instability to a uniform strain.", "At Γ the optical modes are at 105 (×3), 107 (×3), 154 (×3) and 392 (×3) cm⁻¹. The whole spectrum's top is 450 cm⁻¹.", "On the zone's boundary, where a wave doubles the cell, the lowest mode at each point is 47 cm⁻¹ at M, 51 cm⁻¹ at R and 75 cm⁻¹ at X. The softest has 100% of its kinetic energy on Tb. Tb moves furthest.", "Branches, with each element's share of their kinetic energy: 12 from 0 to 197 cm⁻¹ (75% Tb, 25% In); 3 from 354 to 450 cm⁻¹ (99% N). The gap between them is 157 cm⁻¹ wide, and the frequency of its upper edge is 1.79 times that of its lower edge.", "The mean frequency is 164 cm⁻¹. By element it is 107 for Tb, 104 for In and 395 for N. At 298 K the root-mean-square displacement along one axis is 0.078 Å for Tb, 0.083 Å for In and 0.074 Å for N.", "The zero-point energy is 30.5 meV per atom, and the vibrational free energy, with it, is −31 meV per atom at 298 K, −176 at 600 K and −427 at 1000 K. At 298 K the entropy is 37.0 and the heat capacity at constant volume 23.2 J/(K·mol of atoms), which is 93% of 3R. These leave out anharmonicity, thermal expansion and the electrons' part.", "For this check both codes moved the atoms by about 0.025 Å, and not the first run's 0.003, so our test by energy that the electrons kept their state is looser. VASP's energy at rest isn't tested, since the codes' energies can't be compared.", "The f projector that our DFT code uses for Tb was set by agreement with VASP, so the two codes aren't wholly independent here.", "VASP repeated the forces on our DFT code's structure."], "run_times": {"this_calculation": ["Our DFT code, r²SCAN single point, 15 runs: from 15 s (5 atoms, 864 k-points) to 91 s (20 atoms, 216 k-points) on 16 vCPUs, summing to 14 min.", "phonopy, phonon spectrum and thermal properties from given force constants (5 atoms): 2 s on 4 vCPUs (AMD EPYC)."]}}], "notes_on_the_results": {"notes": ["The zone's boundary is listed only where a wave doubles the cell. The softest mode there has 100% of its kinetic energy on Tb. Tb moves furthest."]}, "run_times": {"this_property": ["Our DFT code, r²SCAN single point (5 atoms, 864 k-points): 14 s on 4 vCPUs (Intel Xeon).", "Our DFT code, r²SCAN single point, 15 runs: from 32 s (5 atoms, 864 k-points) to 2.6 min (20 atoms, 216 k-points) on 16 vCPUs, summing to 18 min.", "phonopy, phonon spectrum and thermal properties from given force constants (5 atoms): 1 s on 4 vCPUs (AMD EPYC).", "phonopy, phonon density of states from given force constants (5 atoms): 2 s on 4 vCPUs (AMD EPYC).", "phonopy, phonon dispersion from given force constants (5 atoms): 2 s on 4 vCPUs (AMD EPYC).", "Together these used 4.8 vCPU-hours."]}}